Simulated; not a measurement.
{"formula": "SrMg8Ir4", "space_group": "I4/mmm", "property": "electric field gradients and quadrupole couplings", "method": {"name": "r²SCAN", "program": "dft", "known_error": "These runs use the DFT code's usual PAW data, as the ground state did."}, "notes": ["The gradients are for atoms at rest. Vzz is the tensor's principal value of largest size. A coupling is the size of eQVzz/h, for the isotope's tabulated quadrupole moment Q (Stone, IAEA, INDC(NDS)-0833, 2021). A site's number counts its element's sites in the structure's order.", "Spin–orbit coupling is left out, which can move the gradients at and beside Ir. In our tests it moved some heavy elements' by next to nothing, and Bi's in Bi₂Se₃ by over half.", "The gradients are those of the magnetic state, whose order, uneven filling of the orbitals or slight distortion can give a site a gradient or an asymmetry that the structure's symmetry forbids. Where it makes a site's atoms differ, the largest is given. An NQR line leaves out the hyperfine field of that order, which would split it."], "caution": "Some of these results are doubtful; see the notes after them.", "values": {"sites": {"Sr": {"Vzz_1e21_V_per_m2": 2.68, "asymmetry": 0.0, "isotope": "87Sr", "quadrupole_coupling_size_MHz": 19.7, "highest_NQR_line_MHz": 3.29}, "Mg1": {"Vzz_1e21_V_per_m2": 2.73, "asymmetry": 0.98, "isotope": "25Mg", "quadrupole_coupling_size_MHz": 13.1, "highest_NQR_line_MHz": 3.49}, "Mg2": {"Vzz_1e21_V_per_m2": -3.21, "asymmetry": 0.77, "isotope": "25Mg", "quadrupole_coupling_size_MHz": 15.5, "highest_NQR_line_MHz": 4.25}, "Ir": {"Vzz_1e21_V_per_m2": -41.1, "asymmetry": 0.23, "Vzz_axis": "along c (towards a neighbouring Ir)", "isotope": "191Ir", "quadrupole_coupling_size_MHz": 811, "highest_NQR_line_MHz": 409}}}, "structure": {"cell": {"a": 9.252, "c": 5.665}, "sites": [["Sr", "2a", 0, 0, 0], ["Mg", "8i", 0.3319, 0, 0], ["Mg", "8j", 0.2715, 0.5, 0], ["Ir", "8f", 0.25, 0.25, 0.25]], "relaxed_in": "r²SCAN", "starting_structure": "a calculated one from the Alexandria database"}, "ground_state": {"method": "r²SCAN", "program": "dft", "energy_above_hull_meV_per_atom": 36, "magnetic_order": "antiferromagnetic", "kind_of_order_is_decided_in_this_method": false}, "notes_on_the_results": {"notes": ["By Löwdin's projections in the DFT code, Ir's d orbitals hold 8.59 electrons, and dxy + dx²−y² − (dxz + dyz)/2 − dz² is +0.16, with z along the axis of Vzz. These counts move charge from anions to cations, so they compare only between sites with like neighbours, and to about 0.03 electron. A positive imbalance makes Vzz more positive, but uneven p orbitals, which aren't counted, often outweigh it.", "The gradient at Ir is less sure than the known error says.", "At Sr, Mg1 and Mg2, a coarser mesh of k-points may change the gradient by up to a quarter, or by 0.04 × 10²¹ V/m² where it is small.", "Where the asymmetry is near 1, Vzz's sign and axis say little.", "The remaining notes are on the crystal's structure and ground state.", "The magnetic order is undecided, since the lowest states are too close to rank with confidence. Only some starts reach its moments, and DFT often gives such a metal moments that the real one lacks, so this one's may not be real.", "Spin–orbit coupling takes the ground state's largest spin moment from 0.20 to 0.10 μB."]}, "run_times": {"this_property": ["r²SCAN single point with electric field gradients (13 atoms, 768 k-points, spin-polarised): 3.0 min on 4 vCPUs (Intel Xeon).", "r²SCAN single point with electric field gradients on a coarser k-mesh as a check (13 atoms, 360 k-points, spin-polarised): 3.8 min on 4 vCPUs (Intel Xeon).", "r²SCAN single point (13 atoms, 360 k-points, spin-polarised): 62 s on 16 vCPUs (AMD EPYC).", "Together these used 44 vCPU-minutes."]}}